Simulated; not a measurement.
{"property": "XPS core-level shifts at a defect", "host": "germanium", "formula": "Ge", "space_group": "Fd-3m", "defect": "Al on a site of Ge next to an interstitial F", "symbol": "Al_Ge–F_i(0)", "charge": 0, "series": ["Core-level shifts of Al in germanium", "Core-level shifts of F in germanium", "Core-level shifts of the host's atoms around a guest on a site of Ge next to an interstitial F in germanium"], "method": "Every value is calculated by DFT, and not measured, in the plane-wave PAW program VASP 6.6.1. The cell has 216 sites, on the measured lattice (at 298 K, doi:10.1107/S0021889875010965), with one mean-value k-point, a cutoff of 410 eV, a finer grid for the density than usual and the PAW files Al_GW, F and Ge_GW. The Ge that gets a hole has Ge_d_GW instead, whose d shell is in the valence, both with the hole and without, but not in the relaxation or the table of atoms. The start is the lowest state of this charge in an earlier search of many sites, shapes and spins, in r²SCAN and HSE06. Its relaxation is in the meta-GGA r²SCAN, as a closed shell. That state's bonds, charges and core levels are used to choose at most three atoms, within 5.5 Å of the defect. On that structure, r²SCAN, the screened hybrid HSE06 and the GGA PBEsol give each one's binding energy as the difference of two total energies (ΔSCF), without and with a whole core hole. Its electron leaves the cell, the valence electrons relax, and the atoms and the other core electrons are held. The hole has no spin, and there is no spin–orbit coupling. Such an energy holds a constant of the PAW file, so only its shift is given, from a reference in the same supercell. Our own code aligns each cell with the perfect one by its far atoms' core levels, and takes out the potential of a charged defect's images, as Kumagai and Oba's point charges (Phys. Rev. B 89, 195205) in the crystal's calculated static permittivity. Bader charges are from critic2, with the smooth valence density summed in the whole density's basins, so they can differ from all-electron ones. The warm-ups start from neutral atoms' density, which in a charged cell draws a harmless warning from VASP's mixer (BRMIX).", "definitions": "A positive shift is to a higher binding energy. It's that between two peaks of one sample, with one Fermi level, in the limit of few defects. A defect that moves the Fermi level also moves all the peaks together, which isn't counted. A charged defect's own potential is counted, with no screening by free carriers or by a nearby defect of the other sign. The initial-state part is from the Kohn–Sham core level in the ground state, and the screening part is the rest, which is negative where the electrons screen the hole better than at the reference. The final state is the one that an SCF with a closed shell reached, and there are no satellites, widths or intensities. Few atoms lie beside a dilute defect, so a shift doesn't show that its peak could be seen. A small v is a vacancy.", "lab_check": "This method missed its lab check, whose mark was a mean miss of 25%. On 36 shifts of a host's atom with one or two known bonds changed, r²SCAN's mean miss was 0.63 eV, or 56% of the measured shifts' mean size (59% in HSE06 and 52% in PBEsol). Of the 34 that were measured at 0.3 eV or more, it gave 33 the right sign and 1 almost no shift, but it gave the smaller shift of Si–H in silicon the wrong sign. All are lines of O, C, Si, Ge or As, so no metal's line was checked, and none was measured at a lone defect in a bulk crystal. They are of the same bond at a surface, at an interface or in a film, where its strain, screening and charge differ. Our shift was too large in 13 of the 14 where our defect was charged (mostly O–H), and too small in 15 of the 22 where it was neutral. On 6 shifts between two forms of a guest, mostly in heavily doped or implanted samples, r²SCAN's mean miss was 2.55 eV (89%), with every sign right. Most of that miss is from two shifts in SiO₂ between forms of opposite charge, which it made about 2.5 times too large.", "known_error": "In our tests in r²SCAN, a cell about twice as large moved 35 shifts at 16 charged defects by a mean 0.02 eV (1.5% of their mean size) and at most 0.08, and 12 shifts at 6 neutral ones by a mean 0.04 eV (6%) and at most 0.15, at a deep defect in silicon. A cutoff of 600 eV with harder PAW files for the light elements moved 20 shifts by a mean 0.01 eV (0.7%). Like atoms' core levels in the perfect cells differ by up to 0.04 eV, and mostly by under 0.01, so a shift of under 0.1 eV means little. Searching 61 defects again, with three times the random moves, found a lower state at 7 of their 183 stable charges (4%).", "notes": ["With one k-point, atoms that should be alike beside a deep defect in silicon can differ in their places and shifts, and the most shifted of them is the one given. This host's narrow gap probably gives it the same error.", "In our tests on a few gas molecules, the frozen core of this PAW file for Al put two Al 2p shifts a mean 0.15 eV (12%) off all-electron ΔSCF's in PySCF."], "lines": [{"line": "Al 2p", "atom": "Al1", "which": "the defect's own Al", "neighbours_in_r²SCAN": "1 F at 1.74 Å and 3 Ge at 2.41 to 2.42 Å", "Bader_charge_in_r²SCAN_e": 2.01, "against": "the line of Al_Ge(-1) in the same crystal", "shift_eV": {"r²SCAN": 0.92, "HSE06": 0.91, "PBEsol": 0.82}, "agreement_between_methods": "The three methods agree on the sign. They span 0.10 eV, or 11% of their mean size.", "parts_in_r²SCAN_eV": {"initial_state": 0.65, "screening": 0.27}, "alignment_and_images_included_in_r²SCAN_eV": 0.16, "reference_sites_in_r²SCAN": [{"neighbours": "4 Ge at 2.44 to 2.45 Å", "Bader_charge_e": 1.84}]}, {"line": "F 1s", "atom": "F2", "which": "the defect's own F", "neighbours_in_r²SCAN": "1 Al at 1.74 Å and 1 Ge at 1.90 Å", "Bader_charge_in_r²SCAN_e": -0.87, "against": "the line of F_i(-1) in the same crystal", "shift_eV": {"r²SCAN": 4.16, "HSE06": 4.24, "PBEsol": 3.85}, "agreement_between_methods": "The three methods agree on the sign. They span 0.39 eV, or 10% of their mean size.", "parts_in_r²SCAN_eV": {"initial_state": 3.31, "screening": 0.85}, "alignment_and_images_included_in_r²SCAN_eV": 0.15, "reference_sites_in_r²SCAN": [{"neighbours": "10 Ge at 2.37 to 2.86 Å", "Bader_charge_e": -0.85}]}, {"line": "Ge 2p", "atom": "Ge5", "which": "the Ge whose bonds the defect changes most, or one of several such, which is on or near a site of its own, 2.4 Å from the nearest part of the defect", "neighbours_in_r²SCAN": "1 Al at 2.42 Å and 3 Ge at 2.43 to 2.44 Å", "Bader_charge_in_r²SCAN_e": -0.53, "against": "the line of Ge in the perfect crystal", "shift_eV": {"r²SCAN": -0.42, "HSE06": -0.43, "PBEsol": -0.38}, "agreement_between_methods": "The three methods agree on the sign. They span 0.05 eV, or 12% of their mean size.", "parts_in_r²SCAN_eV": {"initial_state": -0.42, "screening": 0.0}, "alignment_and_images_included_in_r²SCAN_eV": 0.02, "reference_sites_in_r²SCAN": [{"neighbours": "4 Ge at 2.45 Å", "Bader_charge_e": 0.0}]}], "structure_in_r²SCAN": {"shape": "One Al lies 0.47 Å from a 4-fold site of Ge, with 1 F at 1.74 Å and 3 Ge at 2.41 to 2.42 Å. One F lies between the sites, with 1 Al at 1.74 Å and 1 Ge at 1.90 Å. Those two atoms are 1.74 Å apart.", "largest_force_eV_per_Å": 0.04, "triplet_above_the_closed_shell_at_this_structure_and_k_point_eV": 0.72, "references": {"Al_Ge(-1)": "One Al lies on a 4-fold site of Ge, with 4 Ge at 2.44 to 2.45 Å.", "F_i(-1)": "One F lies between the sites, with 10 Ge at 2.37 to 2.86 Å."}, "primitive_cell_Å": ["0.0000 2.8289 -2.8289", "-2.8285 -2.8288 0.0000", "0.0000 2.8289 2.8289"], "supercell_matrix": [[3, 6, 3], [3, 0, 3], [3, 0, -3]], "nearest_image_Å": 17}, "run_times": ["r²SCAN relaxation in VASP, with core levels and a triplet's single point, 3 runs (216 to 217 atoms): 1,289 to 3,296 s each on 16 vCPUs (AMD EPYC).", "r²SCAN relaxation of the perfect cell in VASP, with core levels (216 atoms): 403 s on 16 vCPUs (AMD EPYC).", "r²SCAN single point in VASP, and its Bader charges in critic2, 4 runs (216 to 217 atoms): 846 to 1,458 s each on 16 vCPUs (AMD EPYC, Intel Xeon).", "r²SCAN single points without a core hole and with each, in VASP, from a semilocal warm-up, 5 runs (216 to 217 atoms): 891 to 2,152 s each on 16 vCPUs (AMD EPYC, Intel Xeon).", "HSE06 single point without a core hole, in VASP, from a semilocal warm-up, 6 runs (216 to 217 atoms): 1,335 to 3,091 s each on 16 vCPUs (AMD EPYC, Intel Xeon).", "HSE06 single point with a core hole, in VASP, from a semilocal warm-up, 6 runs (216 to 217 atoms): 1,688 to 2,745 s each on 16 vCPUs (AMD EPYC).", "PBEsol single points without a core hole and with each, in VASP, from a semilocal warm-up, 5 runs (216 to 217 atoms): 379 to 755 s each on 16 vCPUs (AMD EPYC).", "PBEsol single point without a core hole, in VASP, from a semilocal warm-up (216 atoms): 180 s on 16 vCPUs (AMD EPYC)."]}